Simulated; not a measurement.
{"formula": "HfB12", "space_group": "Fm-3m", "property": "vacancy", "of": {"defect": "Hf vacancy", "charge": 0}, "method": {"name": "r²SCAN supercell, relaxed in a fixed cell", "program": "dft", "known_error": "In 25 pure metals the vacancy's energy was 0.3 eV from the measured one on average and up to 1.1 eV off; no alloy or metallic compound was checked, and of magnetic compounds only two oxides, whose O vacancies were 0.3 and 0.9 eV too high."}, "notes": ["It is in a supercell of 104 atoms that repeats every 10.4 Å.", "Its cell was run without spin, so no moment was looked for.", "In the compound the chemical potential of Hf is at most its element's, and wherever it is lower, the vacancy costs less by as much.", "The values leave out spin–orbit coupling."], "caution": "Some of these results are doubtful; see the notes after them.", "values": {"formation_energy_with_its_atom_put_in_its_element_eV": 4.44, "the_same_with_no_atom_moved_eV": 4.49, "element_as": "hcp Hf (space group P6_3/mmc)", "change_of_net_moment_muB": null}, "structure": {"cell": {"a": 7.373}, "sites": [["Hf", "4a", 0, 0, 0], ["B", "48i", 0.5, 0.1698, 0.1698]], "relaxed_in": "r²SCAN", "starting_structure": "a calculated one from the Materials Project"}, "ground_state": {"method": "r²SCAN", "program": "dft", "energy_above_hull_meV_per_atom": 52, "magnetic_order": "none"}, "notes_on_the_results": {"notes": ["The energy with no atom moved is rough, since it adds the gain by relaxing as found on the relaxation's coarser k-points.", "Relaxing moves the nearest atoms: 24 B by 0.01 Å inwards.", "The final run's finer k-points raised the vacancy's energy by 0.36 eV, which is included. A learned potential (PET-OMat) gave DFT its first guess, and found no other low minimum by pushing the atoms around this vacancy."]}, "run_times": {"this_property": ["The learned potential PET-OMat, relaxations of a supercell with a vacancy (103 atoms, 1 defect position): 80 s on 16 vCPUs (AMD EPYC).", "r²SCAN relaxation in a fixed cell, 2 runs (3×3×3 k-mesh, 4 steps): 16 s (103 atoms) and 16 s (104 atoms) on 16 vCPUs (AMD EPYC).", "r²SCAN single point, 2 runs (13 atoms): 5 s (6×6×6 k-mesh) and 10 s (12×12×12 k-mesh) on 4 vCPUs (AMD EPYC).", "r²SCAN single point, 2 runs (103 atoms): 13 s (3×3×3 k-mesh) and 34 s (6×6×6 k-mesh) on 16 vCPUs (AMD EPYC).", "Together these used 43 vCPU-minutes.", "Its runs, timed or not, include those on the perfect crystal, but not any shared ones behind its element's energy."]}}